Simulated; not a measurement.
{"formula": "SrCoF4", "space_group": "Ama2", "property": "refractive index and optical absorption", "method": {"name": "r²SCAN+U by independent particles, moved to HSE06's gap, without excitons, local fields, phonons or spin–orbit coupling", "program": "dft", "known_error": "We have no test on magnets, and in our tests on 54 other crystals with direct gaps over 1.2 eV, it missed the refractive index measured below the gap by 3% on average."}, "notes": ["In a magnet one shift for all transitions is crude, and those within an ion's own shell, which colour many such crystals, are missing.", "The onsets share the error of HSE06's gap. In our tests on 44 magnetic insulators of 3d metals, HSE06 missed the measured gap, mostly an edge of absorption, by 0.7 eV on average, and was usually too wide.", "The remaining notes are on the crystal's structure and ground state.", "In our tests on five chlorides and bromides, the gap in r²SCAN with a U was up to 1.5 eV too narrow. We have tested no fluoride, whose gap may be several eV too narrow.", "r²SCAN+U can choose the wrong magnetic order, or give one to a crystal that really has none.", "With a U, an order of the d orbitals can distort a crystal far more than it really does."], "caution": "The crystal's structure or ground state is in some doubt; see the notes after the results.", "values": {"refractive_index_at_long_wavelengths": 1.5, "electronic_permittivity": 2.25, "refractive_index_at_589_nm": 1.51, "refractive_index_at_589_nm_by_polarisation": {"along a": 1.51, "along b": 1.5, "along c": 1.52}, "birefringence_at_long_wavelengths": 0.018, "birefringence_at_589_nm": 0.019, "abbe_number": 74, "onset_of_direct_absorption_at_1_per_μm_eV": 6.11, "onset_above_band_gap_eV": 1.13, "onset_of_direct_absorption_at_10_per_μm_eV": 7.28, "direct_absorption_at_589_nm_per_μm": 0, "efficiency_of_an_ideal_solar_cell_0.5_μm_thick_by_direct_absorption_percent": 0.0}, "measured": ["Measured on SrCoF4 (phase not stated): refractive index 1.496 (at 589 nm, greatest principal value).", "Measured on SrCoF4 (phase not stated): refractive index 1.477 (at 589 nm, least principal value).", "Measured on SrCoF4 (phase not stated): refractive index 1.492 (at 589 nm, middle principal value)."], "structure": {"cell": {"a": 5.553, "b": 14.945, "c": 4.109}, "sites": [["Sr", "4b", 0.25, 0.1683, 0], ["Co", "4b", 0.25, 0.4072, 0.0091], ["F", "4a", 0, 0, 0.5327], ["F", "4b", 0.25, 0.3926, 0.5112], ["F", "8c", 0.0064, 0.1899, 0.5018]], "relaxed_in": "r²SCAN+U (U = 2.3 eV on Co)", "starting_structure": "a calculated one from the Alexandria database"}, "ground_state": {"method": "r²SCAN+U", "program": "dft", "energy_above_hull_meV_per_atom": 70, "magnetic_order": "antiferromagnetic"}, "notes_on_the_results": {"notes": ["Every transition is moved up by 1.10 eV, which makes the least direct gap 5.03 eV, as in HSE06. The band gap in HSE06 is 4.98 eV, and without phonons nothing is absorbed between the two.", "The transition across r²SCAN+U's least direct gap is forbidden or nearly so: its Kane energy 2|p|²/m is under 0.01 eV. No transition at that point up to 3.0 eV higher has a mean Kane energy of 1 eV.", "Direct absorption that is under 1 per μm, but can still matter in a thick piece, begins at the least direct gap of 5.03 eV.", "Some polarisation reaches 1 per μm at 6.09 eV, and at 6.26 eV all of them do, a spread of 0.16 eV. By axis, it is first reached at 6.26 eV along a, 6.10 eV along b and 6.10 eV along c.", "Up to 12 eV, the mean ε₂, smoothed by 0.1 eV, has peaks of 1.3 at 7.4 eV and 1.1 at 9.5 eV.", "The remaining notes are on the crystal's structure and ground state.", "The crystal's relaxation began in space group Cmcm with 12 atoms in the primitive cell, and didn't keep that symmetry.", "Another structure of this formula, one built by analogy with a form of BaCoF₄, in space group Cmc2_1, lies 42 meV per atom below the crystal."]}, "run_times": {"this_property": ["HSE06 single point with band energies (24 atoms, 18 k-points, bands at 9 k-points, spin-polarised): 1.7 min on 16 vCPUs (AMD EPYC).", "r²SCAN+U single point with independent-particle optics (24 atoms, 120 k-points, 60-point k-mesh for the optics, 223 bands, k·p interpolation between the k-points, spin-polarised): 1.8 min on 16 vCPUs (AMD EPYC).", "r²SCAN+U single point with independent-particle optics (24 atoms, 120 k-points, 1 k-point for the optics, 82 empty bands, spin-polarised): 92 s on 16 vCPUs (AMD EPYC).", "Together these used 80 vCPU-minutes."]}}